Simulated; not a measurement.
{"formula": "W10GeSi5", "space_group": "I422", "property": "plasma frequency and Fermi velocity", "method": {"name": "r²SCAN", "program": "The DFT code and BoltzTraP2 26.3.1", "known_error": "In our tests on 28 metals, its plasma frequencies missed the measured ones by 13% in the median and were mostly too high, most of all in the magnets Fe and FeSn, at 1.7 and 2.6 times the measured."}, "notes": ["BoltzTraP2 interpolated the bands from 692 irreducible k-points. The sums over the Fermi surface are at 300 K, without spin–orbit coupling. The plasma frequency is Drude's, unscreened. All electrons are taken to have one mean free path λ, which isn't calculated. Correlations that make electrons heavier are left out."], "structure": {"cell": {"a": 9.657, "c": 4.953}, "sites": [["W", "4c", 0, 0.5, 0], ["W", "16k", 0.0761, 0.2267, 0.7476], ["Ge", "2a", 0, 0, 0], ["Si", "2b", 0, 0, 0.5], ["Si", "8j", 0.3321, 0.8321, 0.25]], "relaxed_in": "r²SCAN", "starting_structure": "a calculated one from the Alexandria database"}, "values": {"plasma_frequency_eV": 3.43, "rms_fermi_velocity_1e5_m_per_s": 3.79, "resistivity_times_mean_free_path_1e-16_ohm_m2": 16.9, "lowest_plasma_frequency_eV": 3.29, "highest_plasma_frequency_eV": 3.5, "resistivity_times_mean_free_path_along_best_axis_1e-16_ohm_m2": 16.3, "resistivity_times_mean_free_path_along_worst_axis_1e-16_ohm_m2": 18.3}, "ground_state": {"method": "r²SCAN", "program": "dft", "energy_above_hull_meV_per_atom": 68, "magnetic_order": "none"}, "notes_on_the_results": {"notes": ["The plasma frequency is 3.50 eV in the ab plane and 3.29 along c, with a root mean square of 3.43. On their own k-mesh, these sums have 0.45 states per eV and atom at the Fermi level.", "The resistivity times λ is 16.3 × 10⁻¹⁶ Ω m² in the ab plane and 18.3 along c, with a harmonic mean of 16.9."]}, "run_times": {"this_property": ["r²SCAN single point with band energies, 7 runs (16 atoms, 180 k-points): from 7 s (bands at 42 k-points) to 1.7 min (bands at 692 k-points) on 16 vCPUs, summing to 5.7 min.", "BoltzTraP2, band interpolation and Boltzmann transport, 4 runs (16 atoms): from 3 s (9 bands, 42 irreducible k-points) to 8 s (10 bands, 692 irreducible k-points) on 4 vCPUs (Intel Xeon), summing to 19 s.", "Together these used 92 vCPU-minutes."]}}